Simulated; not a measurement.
{"formula": "LaRuIn", "space_group": "C2/m", "property": "Bader charges", "method": {"name": "r²SCAN, with Bader's analysis of the density", "program": "our DFT code", "known_error": "In our tests on over 100 crystals, our DFT code's and VASP's mean charges of an element differed by 0.01 e in the median, and by about 0.3 e at most, in perchlorates, where our DFT code's match a calculation with all the electrons."}, "notes": ["A Bader charge is not an oxidation state: in a salt it's usually smaller, and in an alloy it also counts how the atoms share the space.", "Our own script averages the atoms' charges, and gives any maximum of the density on a bond between two like atoms of a non-metal or metalloid to those atoms.", "Electrons between the atoms, as in an electride, count as an atom's unless the density has a maximum there."], "values": {"mean_charges_e": {"La": 1.18, "Ru": -0.98, "In": -0.2}, "mean_basin_volumes_Å3": {"La": 23.4, "Ru": 22.9, "In": 25.4}}, "structure": {"cell": {"a": 12.051, "b": 4.93, "c": 5.038, "beta": 106.7}, "sites": [["La", "4i", 0.1314, 0, 0.3388], ["Ru", "4i", 0.192, 0, 0.8443], ["In", "4i", 0.4148, 0, 0.1878]], "relaxed_in": "r²SCAN", "starting_structure": "a calculated one from the Alexandria database"}, "ground_state": {"method": "r²SCAN", "program": "our DFT code", "energy_above_hull_meV_per_atom": 9, "magnetic_order": "none"}, "run_times": {"this_property": ["Our DFT code, r²SCAN single point with Bader charges (6 atoms, 720 k-points): 48 s on 4 vCPUs (AMD EPYC)."]}}